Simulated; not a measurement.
{"formula": "Li2SrPH", "space_group": "Cmcm", "property": "relaxed structure and formation energy", "method": {"name": "r²SCAN", "program": "dft", "known_error": "On compounds other than oxides and halides in our tests, it missed measured formation enthalpies by 0.06 eV per atom and volumes by 1.6% on average. Its competing phases and elements may have used any of our builds. Put on one zero, their energies agreed within 0.13 meV per atom in nine of ten, but about one magnetic run in fifty ended in another state."}, "notes": ["A learned potential took the relaxation's first steps, and DFT finished it. No distortion of lower symmetry was looked for, except any that an order of spins or orbitals brings, so the crystal may be unstable against one.", "The hull is built from a list of measured and predicted phases of these elements, in the same method. Most of those were relaxed by a learned potential and then loosely by DFT, which in a few left the potential's cell as it was.", "The formation energy leaves out zero-point energy, which matters with so much hydrogen.", "The formation energy is relative to bcc Li, fcc Sr (ferromagnetic in r²SCAN, unlike the real metal; the moments lower that metal by about 8 meV per Sr atom), black P (measured enthalpies usually start from red P or else from white P, which lies higher) and H₂ molecules.", "Our list of phases has no other structure of this formula, so none was compared.", "The gap in r²SCAN is typically 20 to 30% too narrow, by our tests."], "values": {"formation_energy_eV_per_atom": -0.873, "energy_above_hull_meV_per_atom": 11, "cohesive_energy_eV_per_atom": 3.01, "band_gap_eV": 1.83, "gap_is_direct": false, "least_direct_gap_eV": 2.08, "density_g_per_cm3": 2.73, "volume_Å3_per_atom": 16.23, "magnetic_order": "none", "dimensions_of_bonding": 3, "is_polar": false, "nearest_neighbours_Å": {"Li–H": 1.92, "Li–P": 2.51, "Sr–H": 2.82}, "neighbours": {"Li": "1 H at 1.92 Å and 3 P (2 at 2.51 and 1 at 2.57 Å) [LiHP₃ tetrahedron, angles 105 to 112°]", "Sr": "4 H at 2.82 Å and 3 P (1 at 3.08 and 2 at 3.16 Å)", "P": "6 Li (4 at 2.51 and 2 at 2.57 Å) and 3 Sr (1 at 3.08 and 2 at 3.16 Å)", "H": "2 Li at 1.92 Å (180° apart) and 4 Sr at 2.82 Å"}, "shortest_distances_of_other_pairs_Å": {"Li–Li": 2.68, "Li–Sr": 3.21, "Sr–Sr": 3.85}, "lowest_mixture_of_other_formulas": [{"formula": "Li4SrP2", "space_group": "R-3m", "share_of_atoms": 0.467, "formation_energy_eV_per_atom": -0.964, "structure_is_from": "the Materials Project"}, {"formula": "LiSrH3", "space_group": "Pm-3m", "share_of_atoms": 0.333, "formation_energy_eV_per_atom": -0.607}, {"formula": "LiSrP", "space_group": "P6_3/mmc", "share_of_atoms": 0.2, "formation_energy_eV_per_atom": -1.156, "structure_is_from": "the Materials Project"}], "energy_above_that_mixture_meV_per_atom": 11}, "structure": {"cell": {"a": 4.125, "b": 10.953, "c": 7.186}, "sites": [["Li", "8f", 0, 0.1699, 0.0634], ["Sr", "4c", 0, 0.4362, 0.25], ["P", "4c", 0, 0.7172, 0.25], ["H", "4a", 0, 0, 0]], "relaxed_in": "r²SCAN", "before_relaxation": {"source": "a calculated one from the Alexandria database", "space_group": "Cmcm", "cell": {"a": 4.127, "b": 10.955, "c": 7.206}, "sites": [["Li", "8f", 0, 0.1697, 0.0634], ["Sr", "4c", 0, 0.4367, 0.25], ["P", "4c", 0, 0.7177, 0.25], ["H", "4a", 0, 0, 0]]}}, "notes_on_the_results": {"notes": ["Through its 3 P and 1 H, Li shares edges with 3 Li and 5 Sr, and corners with 10 Li (Li–H/P–Li 110 to 180°) and 3 Sr. Through its 3 P and 4 H, Sr shares faces with 2 Sr, edges with 10 Li and 2 Sr, and corners with 6 Li and 8 Sr.", "No moments survive from a start with parallel spins.", "The band gap is indirect, from the zone-boundary point k = (0, 1, 0) to a point near k = (0.41, 0, 0). The least direct gap lies at the zone-boundary point k = (0, 1, 0). Here k is in the reciprocal axes of the conventional cell."]}, "run_times": {"relaxation_and_ground_state": ["The learned potential PET-MAD, first guess at the structure, which DFT may not use (10 atoms): 16 s on 4 vCPUs (AMD EPYC).", "r²SCAN single point, 2 runs (10 atoms): 10 s (72 k-points, spin-polarised) and 11 s (240 k-points) on 4 vCPUs (Intel Xeon).", "r²SCAN relaxation (10 atoms, 72 k-points, 6 steps): 11 s on 4 vCPUs (Intel Xeon).", "r²SCAN single point with band energies, 2 runs (10 atoms, 72 k-points): 7 s (bands at 18 k-points) and 10 s (bands at 81 k-points) on 4 vCPUs (Intel Xeon).", "Together these used 4.3 vCPU-minutes."]}}